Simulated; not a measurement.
{"formula": "Sc4SeS5", "space_group": "C2/m", "property": "point defect", "of": {"defect": "N on S's site", "site": ["S", "4i", 0.3379, 0, 0.674]}, "method": {"name": "HSE06 supercell at one k-point, with the atoms held where r²SCAN left them after a search in PBEsol, and corrected for its size", "program": "VASP 6.6.1, with our DFT code for the band gap and the permittivities, and pydefect 0.10.1 for the correction"}, "notes": ["Charges from +1 to −1 were calculated, in a supercell of 50 atoms whose images lie 9.8 Å apart. There, at one mean-value k-point, away from Γ, VASP relaxed twelve defect structures with PBEsol, and then, with r²SCAN, the best at each charge that the defect held. A relaxation stops, often at its first step in the second functional, once it is predicted to gain under 4 meV more in the first or 8 meV in the second, and that gain is counted. One that runs out of steps may have up to 50 meV left. The size correction (after Kumagai and Oba) uses a static permittivity of 14 to 21 by axis, from our DFT code's perturbation theory with r²SCAN. That functional gives this crystal a direct gap of only 0.44 eV, so the permittivity is a rough one, from a coarse k-mesh that avoids the points of high symmetry. Of three sites it is on the one that is lowest at a charge of −1, by 0.14 and 0.33 eV in PBEsol. Its other charges were started only there, and on another site its levels may differ.", "Only the nearest neighbours are listed, so longer bonds may be left out."], "caution": "The crystal's structure or ground state is in some doubt; see the notes after the results.", "structure": {"cell": {"a": 16.132, "b": 3.732, "c": 7.65, "beta": 105.49}, "sites": [["Sc", "4i", 0.1809, 0, 0.1175], ["Sc", "4i", 0.495, 0, 0.7297], ["Se", "2a", 0, 0, 0], ["S", "2c", 0, 0, 0.5], ["S", "4i", 0.3386, 0, 0.1343], ["S", "4i", 0.3379, 0, 0.674]], "relaxed_in": "r²SCAN", "starting_structure": "a calculated one from the Alexandria database"}, "values": {"host_band_gap_eV": 0.99, "stable_charges": [1, -1], "transition_levels": [{"charges": "+1/-1", "above_valence_band_eV": 0.72, "below_conduction_band_eV": 0.27}]}, "ground_state": {"method": "r²SCAN", "program": "our DFT code", "energy_above_hull_meV_per_atom": 95, "magnetic_order": "none"}, "notes_on_the_results": {"notes": ["VASP then ran HSE06 on two of the defect's structures and on the perfect cell, with the atoms held. Those are the states that were stable in r²SCAN or might become so, and the hybrid hasn't tested any other charge. The valence-band top is the perfect cell's highest level, moved by r²SCAN's step from its k-point to the true top, and the gap of 1.0 eV is HSE06's by our DFT code.", "As the Fermi level rises through the gap, the defect's charge goes from +1 to −1. (+1/−1) lies 0.72 eV above the valence-band top and 0.27 eV below the conduction-band bottom. It takes more than one electron at once (negative U), and there the charge 0 lies 0.25 eV higher by a hydrogen-like estimate.", "Counting from the valence-band top, the study from r²SCAN's energies, in the same gap, has (+1/−1) at 0.56 eV.", "At a charge of −1, it has 3 Sc at 1.94 to 2.04 Å, where S had 3 Sc at 2.46 to 2.53 Å, and lies 0.6 Å off the site. At a charge of +1, it has 1 S at 1.79 Å and 3 Sc at 2.17 to 2.29 Å, where S had 3 Sc at 2.46 to 2.53 Å, and lies 1.2 Å off the site.", "The remaining notes are on the crystal's structure and ground state.", "In r²SCAN, a gap as narrow as this crystal's is often half the real one, or less."], "on_the_method": {"known_error": "Only two deep acceptors' levels were checked, which were 0.06 and 0.13 eV deeper than measured."}}, "run_times": {"this_property": ["Our DFT code, r²SCAN single point (10 atoms, 36 k-points): 7 s on 4 vCPUs (AMD EPYC).", "Our DFT code, HSE06 single point with band energies (10 atoms, 80 k-points, bands at 2 k-points): 2.3 min on 16 vCPUs (AMD EPYC).", "Our DFT code, r²SCAN single point with band energies (10 atoms, 96 k-points, bands at 4 k-points): 12 s on 4 vCPUs (AMD EPYC).", "Our DFT code, r²SCAN DFPT permittivity and Born charges with their ground state (10 atoms, 36 k-points): 82 s on 16 vCPUs (AMD EPYC).", "Our DFT code, r²SCAN DFPT Γ-point phonons with their ground state (10 atoms, 36 k-points): 5.0 min on 16 vCPUs (AMD EPYC).", "pydefect, finite-size charge corrections, 13 runs: 2 to 3 s each on 4 vCPUs, summing to 29 s.", "Its runs, timed or not, include those on the perfect crystal, and the semilocal search for the defect's structures."]}}